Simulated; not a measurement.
{"formula": "HgPtAsO6", "space_group": "P-31c", "property": "relaxed structure and formation energy", "method": {"name": "r²SCAN", "program": "dft", "known_error": "On oxides and halides in our tests, it missed measured formation enthalpies by 0.07 eV per atom and volumes by 1% on average. Its competing phases and elements may have used any of our builds. Put on one zero, their energies agreed within 0.13 meV per atom in nine of ten, but about one magnetic run in fifty ended in another state."}, "notes": ["A learned potential took the relaxation's first steps, and DFT finished it. No distortion of lower symmetry was looked for, except any that an order of spins or orbitals brings, so the crystal may be unstable against one.", "The values with spin–orbit coupling rest on a further run, with no atom moved and the spins started along c. All the others leave it out.", "The hull is built from a list of measured and predicted phases of these elements, in the same method. Most of those were relaxed by a learned potential and then loosely by DFT, which in a few left the potential's cell as it was.", "In our tests the cohesive energies of 22 transition metals missed by 0.4 eV per atom on average, and a compound carries its elements' errors in proportion.", "Our list of phases has no other structure of this formula, so none was compared.", "Without a U, r²SCAN can turn an insulating oxide or halide with moments into a metal.", "r²SCAN can give a metal moments that are too large, or that the real one lacks, and can choose the wrong order."], "caution": "Some of these results are doubtful; see the notes after them.", "values": {"formation_energy_eV_per_atom": -0.778, "energy_above_hull_meV_per_atom": 58, "cohesive_energy_eV_per_atom": 3.67, "band_gap_eV": 0.0, "states_at_fermi_level_per_eV_per_atom": 0.2, "unenhanced_sommerfeld_coefficient_mJ_per_K2_per_mol_of_atoms": 0.48, "density_g_per_cm3": 8.67, "volume_Å3_per_atom": 12.06, "magnetic_order": "ferromagnetic", "kind_of_order_is_decided_in_this_method": false, "net_moment_μB_per_formula_unit": 0.99, "formation_energy_with_spin_orbit_eV_per_atom": -0.785, "band_gap_with_spin_orbit_eV": 0.0, "states_at_fermi_level_with_spin_orbit_per_eV_per_atom": 0.43, "dimensions_of_bonding": 3, "is_polar": false, "nearest_neighbours_Å": {"As–O": 1.85, "Pt–O": 1.97, "Hg–O": 2.35}, "neighbours": {"Hg": "6 O at 2.35 Å [HgO₆ octahedron]", "Pt": "6 O at 1.97 Å [PtO₆ octahedron, angles 77 to 95°]", "As": "6 O at 1.85 Å [AsO₆ octahedron, angles 83 to 95°]", "O": "1 As at 1.85 Å, 1 Pt at 1.97 Å (As–O–Pt 100°) and 1 Hg at 2.35 Å"}, "shortest_distances_of_other_pairs_Å": {"Hg–Pt": 3.81}, "lowest_mixture_of_other_formulas": [{"formula": "Hg3(AsO4)2", "space_group": "P2_1/c", "share_of_atoms": 0.361, "formation_energy_eV_per_atom": -0.946, "structure_is_from": "the Materials Project"}, {"formula": "PtO2", "space_group": "Pnnm", "share_of_atoms": 0.333, "formation_energy_eV_per_atom": -0.625, "structure_is_from": "the Materials Project"}, {"formula": "HgAs2O6", "space_group": "P-31m", "share_of_atoms": 0.25, "formation_energy_eV_per_atom": -1.137, "structure_is_from": "the Materials Project"}, {"formula": "O2", "space_group": "C2/m", "share_of_atoms": 0.056, "formation_energy_eV_per_atom": -0.028, "structure_is_from": "the Materials Project"}], "energy_above_that_mixture_meV_per_atom": 58}, "structure": {"cell": {"a": 5.065, "c": 9.773}, "sites": [["Hg", "2b", 0, 0, 0], ["Pt", "2c", "1/3", "2/3", 0.25], ["As", "2d", "2/3", "1/3", 0.25], ["O", "12i", 0.0188, 0.3826, 0.6432]], "relaxed_in": "r²SCAN", "before_relaxation": {"source": "a calculated one from the Alexandria database", "space_group": "P-31c", "cell": {"a": 5.145, "c": 9.936}, "sites": [["Hg", "2b", 0, 0, 0], ["Pt", "2c", "1/3", "2/3", 0.25], ["As", "2d", "2/3", "1/3", 0.25], ["O", "12i", 0.0175, 0.3839, 0.6425]]}}, "notes_on_the_results": {"notes": ["The states at the Fermi level are averaged over about 0.1 eV. Its bands overlap so little that this average may be what gives it most of them, so they and the Sommerfeld coefficient are only rough.", "Through its 6 O, Hg shares corners with 6 Pt and 6 As. Through its 6 O, Pt shares edges with 3 As, and corners with 6 Hg. Through its 6 O, As shares edges with 3 Pt, and corners with 6 Hg.", "The formation energy is relative to solid Hg, fcc Pt, black As (not its usual form) and O₂ molecules.", "The magnetic order is undecided, since the lowest states are too close to rank with confidence.", "It has no gap, as the valence and conduction bands overlap, by at least 0.07 eV.", "With spin–orbit coupling it has no gap, as the valence and conduction bands, of both spins together, overlap by at least 0.18 eV. Without it there is none, as they overlap by at least 0.07 eV. The two overlaps come from different k-points, so a change in them needn't all be the coupling's."]}, "run_times": {"relaxation_and_ground_state": ["The learned potential PET-MAD, first guess at the structure, which DFT may not use (18 atoms): 9 s on 4 vCPUs (Intel Xeon).", "r²SCAN single point, 6 runs (18 atoms): from 12 s (48 k-points, spin-polarised) to 25 s (108 k-points, spin-polarised, light settings) on 4 vCPUs (Intel Xeon), summing to 1.7 min.", "r²SCAN single point, 8 runs (spin-polarised): from 5 s (36 atoms, 48 k-points, light settings) to 35 s (18 atoms, 500 k-points) on 16 vCPUs, summing to 2.0 min.", "r²SCAN relaxation, 3 runs (18 atoms, spin-polarised): from 10 s (256 k-points, 6 steps) to 62 s (432 k-points, 2 steps) on 16 vCPUs, summing to 2.1 min.", "r²SCAN single point with band energies, 5 runs (18 atoms, 432 k-points, spin-polarised): from 15 s (bands at 40 k-points) to 76 s (bands at 310 k-points) on 16 vCPUs, summing to 3.3 min.", "r²SCAN single point with density of states (18 atoms, 108 k-points, 864-point k-mesh for the density of states, spin-polarised): 92 s on 16 vCPUs (Intel Xeon).", "r²SCAN+SOC single point with density of states (18 atoms, 108 k-points, 864-point k-mesh for the density of states): 3.7 min on 16 vCPUs (Intel Xeon).", "r²SCAN+SOC single point with band energies (18 atoms, 108 k-points, bands at 17 k-points): 36 s on 16 vCPUs (Intel Xeon).", "Together these used 3.7 vCPU-hours."]}}